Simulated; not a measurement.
{"formula": "BaIrAgIn2", "space_group": "P4/mmm", "property": "orbital make-up of the electronic states", "method": {"name": "r²SCAN, with Löwdin's projections of the states", "program": "our DFT code", "known_error": "In our tests on 61 crystals, our DFT code and VASP agreed within 0.05 eV on a centre and 1 point on a share nine times in ten, but another choice of orbitals often changes a share by 10 to 60% of itself, and typically moves a centre by 0.1 eV, or by 0.3 for an early metal's d and 0.7 for a metal's p."}, "notes": ["Our DFT code projects the states on free atoms' orbitals, made orthogonal by Löwdin's method, and our own script averages over energy, so counts and shares are approximate.", "A shell's centre is the mean energy of the middle 80% of its filled states, over all its element's atoms, and its marks are the means around their 10% and 90% points. Its count includes its share of the bonds, so a formally empty shell has one too.", "Energies are from the Fermi level, and states are counted down to −12 eV, or −17 for Ba 5p, In 5s and In 5p. A shell may have gaps between its marks, so its centre is a mean and needn't be a level. Weight in a distant band can pull a mark far out, and the centre too.", "Densities of states are of both spins, and are converged to about 5%, except beside narrow peaks and in dips. Those at the Fermi level are averaged over about 0.1 eV, so beside a steep edge they take in its tail.", "The rest of the states lies in shells that aren't named, such as most elements' outer s, or in no orbital, as between the atoms. Most metals' empty p shells aren't projected on, so their neighbours' counts and shares take in part of that weight.", "The empty d shell of Ba is projected on for the shares, and not for the counts.", "The d shell of Ba is wide enough to take in part of the neighbours' states, so its weight at the Fermi level can be too high.", "These states are calculated without spin–orbit coupling, which would split Ba 5p, In 5p and Ir 5d."], "values": {"filled_shells": {"Ba 5p": {"electrons_per_atom": 6.0, "centre_eV": -14.65, "lower_mark_eV": -14.9, "upper_mark_eV": -14.6}, "Ir 5d": {"electrons_per_atom": 8.2, "centre_eV": -2.62, "lower_mark_eV": -4.6, "upper_mark_eV": -1.4}, "Ag 4d": {"electrons_per_atom": 9.9, "centre_eV": -4.38, "lower_mark_eV": -4.9, "upper_mark_eV": -3.2}, "In 5s": {"electrons_per_atom": 1.4, "centre_eV": -5.7, "lower_mark_eV": -7.6, "upper_mark_eV": -2.8}, "In 5p": {"electrons_per_atom": 2.3, "centre_eV": -2.62, "lower_mark_eV": -6.3, "upper_mark_eV": -0.6}}, "states_at_the_fermi_level_per_eV_per_atom": 0.34, "mean_states_per_eV_per_atom_in_ranges_from_the_fermi_level": {"−1.5 to 0 eV": 0.38, "−0.3 to 0 eV": 0.26, "0 to 0.3 eV": 0.51, "0 to 1.5 eV": 0.53}, "shares_at_the_fermi_level_percent": {"Ba 5d": 40, "In 5p": 29, "Ir 5d": 21, "In 5s": 3, "Ag 4d": 1, "the rest": 7}, "states_at_the_fermi_level_per_eV_per_atom_of_its_element": {"Ba 5d": 0.68, "Ir 5d": 0.35, "Ag 4d": 0.016, "In 5s": 0.026, "In 5p": 0.25}}, "structure": {"cell": {"a": 5.091, "c": 5.424}, "sites": [["Ba", "1a", 0, 0, 0], ["Ir", "1d", 0.5, 0.5, 0.5], ["Ag", "1c", 0.5, 0.5, 0], ["In", "2e", 0, 0.5, 0.5]], "relaxed_in": "r²SCAN", "starting_structure": "a calculated one from the Alexandria database"}, "ground_state": {"method": "r²SCAN", "program": "our DFT code", "energy_above_hull_meV_per_atom": 102, "magnetic_order": "none"}, "notes_on_the_results": {"notes": ["Within 1.5 eV of the Fermi level the density of states, per eV and atom and averaged over about 0.1 eV, is highest (0.74) at +0.35 eV. Within 1.5 eV of the Fermi level it is lowest (0.24) at −0.10 eV."]}, "run_times": {"this_property": ["Our DFT code, r²SCAN single point with density of states, 2 runs (5 atoms, 7×7×7 k-mesh, 2,028-point k-mesh for the density of states): 34 s each on 4 vCPUs (Intel Xeon).", "Of these, the runs added for the analysis of the shells (methods run: r²SCAN) used 2.3 vCPU-minutes.", "Of these, the runs added for the analysis of the Fermi level (methods run: r²SCAN) used 2.3 vCPU-minutes.", "A calculation may also rest on runs that weren't added for it."]}}